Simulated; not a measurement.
{"formula": "Tl2Ni2TeO6", "space_group": "C2/m", "property": "electric field gradients and quadrupole couplings", "method": {"name": "r²SCAN+U (U = 2.4 eV on Ni)", "program": "our DFT code", "known_error": "In our tests on 74 crystals, none a known magnet or with a U, 83 quadrupole couplings lay typically 10% from the measured ones, but small ones can be far off, and in four salts with nearly degenerate d orbitals Fe's Mössbauer splittings were mostly 1.6 to 3 times too large."}, "notes": ["The gradients are for atoms at rest. Vzz is the tensor's principal value of largest size. A coupling is the size of eQVzz/h, for the isotope's tabulated quadrupole moment Q (Stone, IAEA, INDC(NDS)-0833, 2021). A site's number counts its element's sites in the structure's order.", "Spin–orbit coupling is left out, which can move the gradients at and beside Tl and Te. In our tests it moved some heavy elements' by next to nothing, and Bi's in Bi₂Se₃ by over half.", "The gradient at Ni is less sure than the known error says. In our repeats of gradients over 0.3 × 10²¹ V/m² that passed our other checks, our DFT code's and VASP's sizes differed by over a quarter at 17 of 48 sites of Ni and 12 of 44 of Ir, against 4% of all others.", "We haven't compared a gradient at Tl with measurement, so the known error doesn't cover it.", "The gradients are those of the magnetic state, whose order, uneven filling of the orbitals or slight distortion can give a site a gradient or an asymmetry that the structure's symmetry forbids. Where it makes a site's atoms differ, the largest is given. An NQR line leaves out the hyperfine field of that order, which would split it.", "The remaining notes are on the crystal's structure and ground state.", "In our tests on oxides of divalent Mn or Ni, the gap in r²SCAN with a U was mostly too narrow, by up to 1.8 eV.", "With spin–orbit coupling a gap in r²SCAN+U is usually too narrow, so it needn't be nearer the real one than the gap without.", "r²SCAN+U can choose the wrong magnetic order, or give one to a crystal that really has none."], "structure": {"cell": {"a": 5.32, "b": 9.175, "c": 6.824, "beta": 107.45}, "sites": [["Tl", "4g", 0, 0.1712, 0], ["Ni", "4h", 0, 0.3334, 0.5], ["Te", "2c", 0, 0, 0.5], ["O", "4i", 0.2493, 0, 0.3402], ["O", "8j", 0.2158, 0.1559, 0.6596]], "relaxed_in": "r²SCAN+U (U = 2.4 eV on Ni)", "starting_structure": "a calculated one from the Alexandria database"}, "values": {"sites": {"Tl": {"Vzz_1e21_V_per_m2": -7.99, "asymmetry": 0.25}, "Ni": {"Vzz_1e21_V_per_m2": 0.51, "asymmetry": 0.28, "isotope": "61Ni", "quadrupole_coupling_size_MHz": 2.02, "highest_NQR_line_MHz": 1.02}, "Te": {"Vzz_1e21_V_per_m2": 4.78, "asymmetry": 0.38}, "O1": {"Vzz_1e21_V_per_m2": 8.52, "asymmetry": 0.0, "Vzz_axis": "towards a neighbouring Te", "isotope": "17O", "quadrupole_coupling_size_MHz": 5.27, "highest_NQR_line_MHz": 1.58}, "O2": {"Vzz_1e21_V_per_m2": 9.43, "asymmetry": 0.12, "Vzz_axis": "towards a neighbouring Te", "isotope": "17O", "quadrupole_coupling_size_MHz": 5.84, "highest_NQR_line_MHz": 1.75}}}, "ground_state": {"method": "r²SCAN+U", "program": "our DFT code", "energy_above_hull_meV_per_atom": 15, "magnetic_order": "antiferromagnetic"}, "notes_on_the_results": {"notes": ["By Löwdin's projections, O1's p orbital along the axis of Vzz holds 1.54 electrons, and the two across it 1.77 each on average; O2's p orbital along the axis of Vzz holds 1.52 electrons, and the two across it 1.79 each on average. These counts move charge from anions to cations, so they compare only between sites with like neighbours, and to about 0.03 electron. In our tests such counts followed large changes of a gradient, but not always those of about 10%."]}, "run_times": {"this_property": ["Our DFT code, r²SCAN+U single point with electric field gradients (22 atoms, 147 k-points, spin-polarised): 38 s on 16 vCPUs (Intel Xeon).", "Our DFT code, r²SCAN+U single point (22 atoms, 147 k-points, spin-polarised): 51 s on 16 vCPUs (Intel Xeon).", "Together these used 24 vCPU-minutes."]}}